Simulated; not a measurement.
{"title": "The residual resistivity of amorphous Mo36Si24C40", "composition, at.%": {"Mo": 35.7, "Si": 24.3, "C": 40.0}, "series": ["The residual resistivity of amorphous Mo–Si–C with Mo:Si about 3:2", "The residual resistivity of amorphous Mo–Si–C with about 40 at.% C"], "method": "The Kubo–Greenwood formula, summed by our own script on the levels and velocities of plane-wave PAW DFT in VASP 6.6.1, in r²SCAN, PBEsol and LDA, all on structures that PBEsol relaxed at 520 eV on 2×2×2 k-points. Each method has one self-consistent run on each cell, on 8 other inequivalent k-points, at 400 eV, with a Gaussian smearing of 0.1 eV and the PBE PAW datasets C, Si and Mo. The runs have no spin, and no moments were tried. A periodic cell conducts perfectly by itself, so each one's conductivity, as a mean over directions, was summed with an added scattering rate η of 0.1 to 0.5 eV (a Lorentzian's half width), and fitted to 1/(ρ + aη) + cη. The result is the cells' mean ρ, and the extrapolation is our own. The atoms are at rest, so it leaves out phonons, as well as grain boundaries, surfaces, spin–orbit coupling and localisation beyond the cell.", "structures found by": "Three glasses of 140 atoms in a cube were quenched on the learned potential PET-MAD-XS, which has no spin, with every mass set to 40 u. Each random packing was held at 4200 K for 4 ps, cooled to 1260 K at a fixed volume, in 20 ps, and then further at zero pressure. The learned potential PET-MAD relaxed its atoms, and PBEsol then relaxed those and its volume. That is a far faster quench than any real one, and a deposited film may be less dense, differently ordered, partly crystalline or of several phases.", "our tests": "We haven't tested the size of the glass's cell, or the speed of its quench.", "lab check": "This method missed its lab check on glasses. r²SCAN (or PBEsol, for one with moments) was off by a factor of 1.5 on average, where our limit for passing is 1.35, against the measured resistivities of 14 amorphous alloys of transition metals with Si, Al or N. It was too low for 12 of them, and sevenfold too low for the richest in Si. It also put two of Ti with Si in the wrong order, among three pairs that differ only in composition. All were of two elements, only one had N, and none had Cu, Ru, Rh, Ir, B, C, O or two transition metals.", "doubts": ["In our lab check, glasses with 65% of Si or more came out too low, by up to sevenfold."], "results": {"r²SCAN": {"the residual resistivity, in µΩ·cm": 260, "the same from each cell alone, µΩ·cm": [269, 268, 244], "the same from η of 0.2 to 0.6 eV, µΩ·cm": 256, "states at the Fermi level, per eV and atom": 0.37}, "PBEsol": {"the residual resistivity, in µΩ·cm": 245, "the same from each cell alone, µΩ·cm": [253, 253, 228], "the same from η of 0.2 to 0.6 eV, µΩ·cm": 241, "states at the Fermi level, per eV and atom": 0.4}, "LDA": {"the residual resistivity, in µΩ·cm": 244, "the same from each cell alone, µΩ·cm": [252, 252, 227], "the same from η of 0.2 to 0.6 eV, µΩ·cm": 240, "states at the Fermi level, per eV and atom": 0.4}}, "the methods' range, as % of their mean": 6, "each element's rough share of the states at the Fermi level within the atoms' spheres, in r²SCAN, %": {"Mo": 85, "Si": 5, "C": 10}, "the relaxed cells, in PBEsol": {"density, g/cm³": 6.42, "shortest and typical distance from an atom of the first element to the nearest of the second, Å": {"Si–Si": [2.29, 2.53], "Si–Mo": [2.37, 2.5], "Si–C": [1.81, 1.92], "Mo–Mo": [2.5, 2.78], "Mo–C": [1.95, 2.08], "C–C": [1.35, 1.81]}}, "the first cell": {"vectors, Å": [[11.828, 0.0, 0.0], [0.0, 11.828, 0.0], [0.0, 0.0, 11.828]], "atoms, Å": [["C", 4.69, 8.44, 10.0], ["C", 9.79, 3.89, 2.46], ["C", 3.24, 7.9, 3.81], ["C", 3.69, 11.14, 4.35], ["C", 1.46, 9.22, 6.33], ["C", 10.8, 3.83, 7.75], ["C", 5.7, 9.36, 1.65], ["C", 5.07, 3.31, 5.98], ["C", 6.43, 3.92, 0.89], ["C", 5.09, 4.27, 8.94], ["C", 0.17, 11.79, 8.18], ["C", 0.55, 5.31, 2.09], ["C", 6.73, 8.26, 6.33], ["C", 7.57, 2.75, 9.33], ["C", 3.48, 0.2, 3.24], ["C", 5.76, 7.08, 3.62], ["C", 2.69, 10.52, 9.25], ["C", 8.3, 6.05, 7.3], ["C", 9.68, 7.51, 1.17], ["C", 6.79, 0.13, 2.28], ["C", 0.41, 6.6, 6.98], ["C", 7.42, 0.5, 11.35], ["C", 10.17, 11.01, 0.48], ["C", 2.35, 7.34, 1.03], ["C", 11.2, 9.21, 8.52], ["C", 5.94, 6.02, 11.12], ["C", 2.66, 4.31, 11.71], ["C", 6.77, 4.56, 3.85], ["C", 8.59, 11.25, 9.05], ["C", 9.76, 0.76, 6.4], ["C", 11.58, 3.73, 11.47], ["C", 10.69, 10.87, 10.96], ["C", 8.03, 2.86, 6.73], ["C", 0.32, 9.3, 9.58], ["C", 11.0, 4.88, 8.7], ["C", 0.52, 7.31, 3.54], ["C", 11.68, 6.65, 11.05], ["C", 3.91, 10.48, 0.26], ["C", 2.99, 1.3, 10.69], ["C", 9.23, 5.78, 4.9], ["C", 9.33, 9.6, 6.36], ["C", 11.74, 9.89, 10.86], ["C", 4.38, 7.01, 3.71], ["C", 7.64, 8.62, 11.15], ["C", 5.51, 2.0, 5.73], ["C", 3.74, 7.45, 10.33], ["C", 0.74, 2.43, 1.8], ["C", 8.39, 7.56, 1.83], ["C", 9.21, 5.17, 2.35], ["C", 0.62, 9.3, 0.14], ["C", 2.16, 4.53, 8.61], ["C", 1.78, 9.42, 9.52], ["C", 5.84, 6.61, 0.57], ["C", 3.45, 11.5, 5.74], ["C", 7.02, 1.49, 2.67], ["C", 4.3, 9.7, 1.49], ["Si", 11.25, 0.7, 1.06], ["Si", 2.78, 8.81, 2.2], ["Si", 11.23, 3.59, 5.24], ["Si", 4.41, 1.19, 9.25], ["Si", 3.18, 1.89, 4.16], ["Si", 3.68, 3.86, 3.11], ["Si", 6.57, 8.62, 9.66], ["Si", 1.2, 4.04, 0.95], ["Si", 9.06, 2.04, 5.19], ["Si", 9.09, 4.79, 10.66], ["Si", 6.25, 0.25, 6.95], ["Si", 7.99, 10.36, 3.21], ["Si", 8.49, 1.94, 10.77], ["Si", 4.44, 3.62, 0.58], ["Si", 11.32, 0.54, 9.92], ["Si", 9.38, 8.55, 8.76], ["Si", 6.57, 1.05, 4.52], ["Si", 3.56, 0.63, 0.51], ["Si", 5.86, 1.7, 11.4], ["Si", 4.5, 10.28, 10.27], ["Si", 9.89, 11.63, 3.67], ["Si", 2.49, 4.98, 5.24], ["Si", 6.85, 8.17, 0.9], ["Si", 3.77, 6.78, 6.5], ["Si", 0.39, 11.64, 4.21], ["Si", 0.73, 10.16, 1.88], ["Si", 1.89, 6.32, 8.13], ["Si", 1.18, 1.91, 5.48], ["Si", 10.89, 8.49, 4.02], ["Si", 6.47, 8.65, 4.48], ["Si", 1.74, 2.93, 7.75], ["Si", 6.35, 6.45, 6.89], ["Si", 7.78, 6.37, 9.16], ["Si", 5.19, 8.98, 6.96], ["Mo", 3.68, 6.09, 0.1], ["Mo", 4.07, 11.03, 7.71], ["Mo", 8.72, 4.16, 8.26], ["Mo", 0.96, 1.93, 11.43], ["Mo", 10.43, 5.69, 6.59], ["Mo", 5.48, 10.67, 3.27], ["Mo", 7.81, 6.4, 3.54], ["Mo", 10.14, 10.96, 7.66], ["Mo", 4.88, 1.65, 2.22], ["Mo", 9.96, 2.89, 0.62], ["Mo", 10.74, 2.96, 9.72], ["Mo", 1.66, 0.68, 2.23], ["Mo", 0.95, 4.92, 10.26], ["Mo", 6.49, 11.67, 9.49], ["Mo", 1.67, 7.8, 10.86], ["Mo", 11.4, 7.02, 9.0], ["Mo", 8.52, 10.46, 10.96], ["Mo", 1.46, 7.37, 5.28], ["Mo", 3.42, 3.42, 9.97], ["Mo", 10.71, 5.5, 0.74], ["Mo", 8.29, 11.38, 5.6], ["Mo", 8.69, 7.68, 5.87], ["Mo", 1.21, 3.57, 3.51], ["Mo", 9.44, 7.31, 10.91], ["Mo", 3.57, 1.6, 6.59], ["Mo", 7.66, 3.36, 2.51], ["Mo", 11.29, 8.5, 6.6], ["Mo", 5.14, 5.31, 4.95], ["Mo", 7.54, 9.85, 7.75], ["Mo", 5.95, 11.22, 0.53], ["Mo", 7.76, 5.5, 0.76], ["Mo", 7.74, 4.6, 5.76], ["Mo", 10.69, 2.12, 3.08], ["Mo", 1.96, 10.91, 11.26], ["Mo", 6.07, 2.68, 7.87], ["Mo", 1.34, 11.29, 6.48], ["Mo", 1.89, 0.75, 8.95], ["Mo", 9.88, 9.49, 1.88], ["Mo", 8.68, 0.4, 1.33], ["Mo", 3.83, 4.37, 7.29], ["Mo", 3.25, 8.35, 8.38], ["Mo", 3.3, 9.4, 5.41], ["Mo", 6.41, 3.95, 10.5], ["Mo", 10.93, 5.72, 3.63], ["Mo", 8.55, 1.37, 8.13], ["Mo", 0.18, 7.56, 1.54], ["Mo", 5.23, 6.34, 9.25], ["Mo", 11.29, 1.77, 7.31], ["Mo", 2.34, 6.12, 2.87], ["Mo", 5.45, 5.31, 2.28]]}, "notes_on_the_results": {"doubts": ["Up to 36 of a cell's light atoms ended within 1.6 Å of another, and so are bonded to each other."]}, "run_times": ["melting and quenching, on the learned potential PET-MAD-XS, 3 runs (140 atoms): 1,255 to 1,275 s each on 4 vCPUs (AMD EPYC).", "relaxations with the learned potential PET-MAD, and not DFT, 3 runs (140 atoms): 31 to 44 s each on 4 vCPUs (AMD EPYC).", "PBEsol relaxation, in VASP, 10 runs (140 atoms): 273 to 2,231 s each on 32 vCPUs (AMD EPYC, Intel Xeon).", "r²SCAN single point with optical matrix elements, in VASP, 3 runs (140 atoms): 451 to 858 s each on 32 vCPUs (AMD EPYC).", "PBEsol single point with optical matrix elements, in VASP, 3 runs (140 atoms): 287 to 662 s each on 32 vCPUs (AMD EPYC).", "LDA single point with optical matrix elements, in VASP, 3 runs (140 atoms): 381 to 559 s each on 32 vCPUs (AMD EPYC, Intel Xeon)."]}